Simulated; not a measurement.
{"series": "A free film of polar orthorhombic (Pca2₁) Hf0.5Zr0.5O2 with (001) faces, 6 layers of cations thick, at its crystal's own lattice, with n × (O replaced by 2 F) on each face of the cell", "what_changes": "the number n", "about": "These values are gathered from the members' own records, and the series may have further members that aren't given here. A pair of members is compared in the methods that have both. The methods disagree on it if two put it in opposite orders, each by more than any stated margin, and it's otherwise too close to tell if one is within that margin. Signs are counted likewise. A percentage is null where the mean size is within the margin. Agreement between methods doesn't show that they're right.", "quantities": [{"quantity": "the film's energy over the compound's usual crystal, against free HF and H2O at 0 K, in meV per cation", "methods_and_checks": ["Single points, in VASP unless another code is named, on r²SCAN+rVV10 structures that the learned potential PET-MAD searched, at 0 K with static nuclei. One-shot HSE06 is HSE06's energy and levels on r²SCAN+rVV10's orbitals, without self-consistency. It hasn't been checked against measurements. A search with twice the effort, from another seed, found a lower form, by over 0.02 J/m², in 3 of 34 films with an ending or moved ions that keep their phase. The largest gain was 0.09 J/m², or 8% of their mean surface energy. The records give the forms so found, but a film with no such start may have missed as much."], "members": [{"member": "n = 1", "note": "It has left its phase, as it was cut, and its middle fits the monoclinic (P2₁/c) crystal.", "r²SCAN+rVV10": 42.4, "r²SCAN": -8.0, "PBEsol": 11.4, "LDA": 21.2, "one-shot HSE06": -6.3, "HSE06": -6.7}, {"member": "n = 2", "note": "It has left its phase, as it was cut, and its middle fits the monoclinic (P2₁/c) crystal.", "r²SCAN+rVV10": -352.5, "r²SCAN": -386.3, "PBEsol": -326.4, "LDA": -392.4, "one-shot HSE06": -356.4, "HSE06": -357.8}], "agreement": {"margin": 3.0, "all methods": {"on_each_member's_sign": {"agree": 1, "disagree": 1}, "on_each_pair's_order": {"agree": 1, "disagree": 0}}, "r²SCAN against r²SCAN+rVV10": {"on_each_member's_sign": {"agree": 1, "disagree": 1}, "on_each_pair's_order": {"agree": 1, "disagree": 0}, "mean_difference": -42.1, "mean_absolute_difference_as_percent_of_the_mean_size": 21.3, "mean_absolute_difference_in_changes_between_members_as_percent_of_their_mean_size": 4.2}, "PBEsol against r²SCAN+rVV10": {"on_each_member's_sign": {"agree": 2, "disagree": 0}, "on_each_pair's_order": {"agree": 1, "disagree": 0}, "mean_difference": -2.45, "mean_absolute_difference_as_percent_of_the_mean_size": 14.5, "mean_absolute_difference_in_changes_between_members_as_percent_of_their_mean_size": 14.5}, "LDA against r²SCAN+rVV10": {"on_each_member's_sign": {"agree": 2, "disagree": 0}, "on_each_pair's_order": {"agree": 1, "disagree": 0}, "mean_difference": -30.5, "mean_absolute_difference_as_percent_of_the_mean_size": 15.5, "mean_absolute_difference_in_changes_between_members_as_percent_of_their_mean_size": 4.7}, "one-shot HSE06 against r²SCAN+rVV10": {"on_each_member's_sign": {"agree": 1, "disagree": 1}, "on_each_pair's_order": {"agree": 1, "disagree": 0}, "mean_difference": -26.3, "mean_absolute_difference_as_percent_of_the_mean_size": 13.3, "mean_absolute_difference_in_changes_between_members_as_percent_of_their_mean_size": 11.3}, "HSE06 against r²SCAN+rVV10": {"on_each_member's_sign": {"agree": 1, "disagree": 1}, "on_each_pair's_order": {"agree": 1, "disagree": 0}, "mean_difference": -27.2, "mean_absolute_difference_as_percent_of_the_mean_size": 13.8, "mean_absolute_difference_in_changes_between_members_as_percent_of_their_mean_size": 11.1}}}, {"quantity": "the film's gap, in eV", "methods_and_checks": ["Single points, in VASP unless another code is named, on r²SCAN+rVV10 structures that the learned potential PET-MAD searched, at 0 K with static nuclei. One-shot HSE06 is HSE06's energy and levels on r²SCAN+rVV10's orbitals, without self-consistency. The crystals' ionisation energies in HSE06, one-shot or self-consistent, against 9 from photoemission on oxides and GaN: 7% off on average (our mark is 10%), and 3 are too large in size; the changes between them are 71% off (mark 50%), and 24 of 27 go the right way. This missed our marks. A search with twice the effort, from another seed, found a lower form, by over 0.02 J/m², in 3 of 34 films with an ending or moved ions that keep their phase. The largest gain was 0.09 J/m², or 8% of their mean surface energy. The records give the forms so found, but a film with no such start may have missed as much. One-shot gaps are wider than self-consistent ones by 10% in TiO2, 32% in CeO2, and within 5% of them in our other compounds that had both."], "members": [{"member": "n = 1", "note": "It has left its phase, as it was cut, and its middle fits the monoclinic (P2₁/c) crystal.", "r²SCAN+rVV10": 4.28, "one-shot HSE06": 5.49, "HSE06": 5.38}, {"member": "n = 2", "note": "It has left its phase, as it was cut, and its middle fits the monoclinic (P2₁/c) crystal.", "r²SCAN+rVV10": 4.44, "one-shot HSE06": 5.64, "HSE06": 5.55}], "agreement": {"margin": 0.05, "all methods": {"on_each_member's_sign": {"agree": 2, "disagree": 0}, "on_each_pair's_order": {"agree": 1, "disagree": 0}}, "one-shot HSE06 against r²SCAN+rVV10": {"on_each_member's_sign": {"agree": 2, "disagree": 0}, "on_each_pair's_order": {"agree": 1, "disagree": 0}, "mean_difference": 1.2, "mean_absolute_difference_as_percent_of_the_mean_size": 27.6, "mean_absolute_difference_in_changes_between_members_as_percent_of_their_mean_size": 6.3}, "HSE06 against r²SCAN+rVV10": {"on_each_member's_sign": {"agree": 2, "disagree": 0}, "on_each_pair's_order": {"agree": 1, "disagree": 0}, "mean_difference": 1.1, "mean_absolute_difference_as_percent_of_the_mean_size": 25.3, "mean_absolute_difference_in_changes_between_members_as_percent_of_their_mean_size": 6.2}}}, {"quantity": "the vacuum's level beside the polarisation's negative face, over that beside its positive one, in eV", "methods_and_checks": ["Single points, in VASP unless another code is named, on r²SCAN+rVV10 structures that the learned potential PET-MAD searched, at 0 K with static nuclei. One-shot HSE06 is HSE06's energy and levels on r²SCAN+rVV10's orbitals, without self-consistency. It hasn't been checked against measurements. A search with twice the effort, from another seed, found a lower form, by over 0.02 J/m², in 3 of 34 films with an ending or moved ions that keep their phase. The largest gain was 0.09 J/m², or 8% of their mean surface energy. The records give the forms so found, but a film with no such start may have missed as much."], "members": [{"member": "n = 1", "note": "It has left its phase, as it was cut, and its middle fits the monoclinic (P2₁/c) crystal.", "r²SCAN+rVV10": 0.44, "r²SCAN": 0.44, "PBEsol": 0.41, "LDA": 0.4}, {"member": "n = 2", "note": "It has left its phase, as it was cut, and its middle fits the monoclinic (P2₁/c) crystal.", "r²SCAN+rVV10": 0.0, "r²SCAN": 0.0, "PBEsol": 0.0, "LDA": 0.0}], "agreement": {"margin": 0.05, "all methods": {"on_each_member's_sign": {"agree": 1, "disagree": 0, "too_close_to_tell": 1}, "on_each_pair's_order": {"agree": 1, "disagree": 0}}, "r²SCAN against r²SCAN+rVV10": {"on_each_member's_sign": {"agree": 1, "disagree": 0, "too_close_to_tell": 1}, "on_each_pair's_order": {"agree": 1, "disagree": 0}, "mean_difference": 0.0, "mean_absolute_difference_as_percent_of_the_mean_size": 0.0, "mean_absolute_difference_in_changes_between_members_as_percent_of_their_mean_size": 0.0}, "PBEsol against r²SCAN+rVV10": {"on_each_member's_sign": {"agree": 1, "disagree": 0, "too_close_to_tell": 1}, "on_each_pair's_order": {"agree": 1, "disagree": 0}, "mean_difference": -0.015, "mean_absolute_difference_as_percent_of_the_mean_size": 6.8, "mean_absolute_difference_in_changes_between_members_as_percent_of_their_mean_size": 6.8}, "LDA against r²SCAN+rVV10": {"on_each_member's_sign": {"agree": 1, "disagree": 0, "too_close_to_tell": 1}, "on_each_pair's_order": {"agree": 1, "disagree": 0}, "mean_difference": -0.02, "mean_absolute_difference_as_percent_of_the_mean_size": 9.1, "mean_absolute_difference_in_changes_between_members_as_percent_of_their_mean_size": 9.1}}}]}